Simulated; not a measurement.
{"material": "amorphous SiO₂/largely crystalline HfO₂ with an oxide layer of 50% Ga and 50% Nb", "family": "dipole layers between amorphous silica and largely crystalline hafnia", "design": {"dopant": "Ga", "codopant": "Nb", "share": 50}, "added_cations_1e14_per_cm2": {"Ga": 3.63, "Nb": 3.63}, "method": "Learned potentials made this structure. NEP89 quenched the two films, and PET-MAD relaxed them, and then, with every mass set to 25 u, melted the middle of the stack at 5000 K, held it at 3200 K for 4.5 ps, cooled it to 1400 K in 9 ps and then to 100 K, and relaxed it. r²SCAN at 500 eV (PAW, Γ point, dipole correction) then relaxed it for up to 12 steps, towards 0.12 eV/Å. Atoms tagged 0 stayed where the potentials put them, and those tagged 2 moved as one body. The undoped stacks' and crystalline oxides' values were calculated beforehand in the DFT code, with the same PAW files. A threshold shift is the vacuum step of a blank, which is the same stack with a layer of HfO₂, less this stack's.", "check_against_measurements": "This method missed its check: for six elements, differences between mean shifts were 0.32 V off, where 0.25 was allowed and predicting no change gives 0.44. That supports a large change's direction, and not its size. The other quantities are unchecked. No measured shift was compared for Ga. No measured shift was compared for Nb.", "limits": "There is no silicon channel, gate metal or fixed charge, and the layer was put at the interface by hand. The potentials have no explicit long-range electrostatics. PET-MAD's energies favour large dipoles more than r²SCAN's do, so it probably exaggerates differences between layers. The slab's free faces can set its gap. The melt's height is fixed by an assumed volume for each oxide, which the added thickness mostly repeats.", "note": "This is one small glass. Its step scatters from glass to glass by 0.6 to 1.2 V, depending on the layer, so only the mean of many is a prediction. A state's shares are as the DFT code divides it among the atoms, and another division would give other shares.", "zero_of_the_shifts": "The blank only adds HfO₂ to HfO₂, which should shift nothing, yet its vacuum step lies 0.26 ± 0.05 V from that of the stack with no layer, for an unknown cause. So the zero of these shifts is unsure by about that much, and those from the blank were mostly more negative than the measured ones. This layer's mean shift is negative from the blank and positive from the stack with no layer, so the calculation doesn't show which way it moves a threshold.", "threshold_shift_of_all_cells_V": {"mean": -0.053, "standard_error": 0.07, "cells": 127, "mean_from_the_stack_with_no_layer": 0.209}, "r2SCAN": {"vacuum_step_hafnia_less_silica_eV": -1.644, "slab_gap_eV": 3.883, "highest_filled_state_shares": {"Si": 0.0, "O": 0.95, "Hf": 0.04, "Ga": 0.01, "Nb": 0.0}, "lowest_empty_state_shares": {"Si": 0.0, "O": 0.39, "Hf": 0.5, "Ga": 0.02, "Nb": 0.08}, "threshold_shift_V": 0.683, "largest_force_left_eV_per_angstrom": 0.116, "dopants": {"Ga": {"effective_coordination_number": 4.13, "oxygen_bond_angstrom": 1.876, "share_of_its_oxygens_on_Si": 0.27, "share_of_its_oxygens_on_Hf": 0.67}, "Nb": {"effective_coordination_number": 3.97, "oxygen_bond_angstrom": 1.863, "share_of_its_oxygens_on_Si": 0.5, "share_of_its_oxygens_on_Hf": 0.25}}, "Si_O_Si_bridges": 41, "oxygens_on_one_Si": 14, "O_O_bonds": 0}, "structure_from_the_learned_potentials": {"cell_angstrom": [10.5, 10.5, 29.0], "elements": "Si O Si O O Si Si O Si O O O O Si O Si O O O O Si O Si O O Si Si Si O O O O Si O O Si O O O Si O O O Si O Si O O O O O O O Si Si O O O O O O O Si Si Si O Si O O Si O O Hf Hf Hf Hf Hf O O O Hf Hf O Hf Hf O O O O O O Hf O O O O O O Hf Hf O Hf O O O O O O Hf O O O Hf O Hf O Hf Hf O O O O O Hf O Hf O O O O O Hf Hf O Hf Hf O O O O O O O O O O O O Ga O O O Nb O Ga Nb Nb O O Ga O O O Nb O Ga O O", "tags": "111100101001000000000101111000010101001010100010101100110001111111110011222122222111221121121212111112121112121222121121221212121221122121112122111111111111111111111111", "positions_angstrom": [[6.959, 4.764, 8.961], [9.488, 2.162, 11.229], [9.285, 6.408, 16.54], [7.572, 6.974, 14.197], [0.617, 8.298, 5.619], [5.634, 7.336, 8.299], [5.211, 2.96, 10.641], [6.863, 6.361, 8.749], [10.002, 9.026, 11.701], [8.092, 10.269, 7.695], [0.619, 5.64, 5.754], [4.8, 7.86, 9.587], [3.835, 1.949, 5.128], [0.667, 4.243, 6.584], [4.625, 6.351, 7.473], [8.202, 0.136, 6.1], [4.425, 3.103, 7.37], [7.179, 9.641, 5.289], [0.771, 4.534, 8.183], [8.822, 2.155, 8.329], [4.677, 1.736, 8.208], [5.573, 4.2, 9.608], [8.435, 2.931, 6.962], [2.39, 8.91, 9.506], [6.711, 2.406, 10.959], [3.91, 7.225, 12.94], [0.35, 1.253, 11.23], [1.352, 7.004, 6.215], [7.817, 1.752, 5.978], [5.42, 7.312, 5.127], [9.778, 3.491, 6.262], [10.29, 8.946, 10.09], [3.579, 0.453, 5.771], [2.349, 2.97, 14.355], [2.006, 3.444, 6.152], [3.261, 7.655, 10.068], [9.753, 10.49, 5.62], [1.272, 7.04, 7.848], [3.058, 7.724, 11.658], [5.799, 8.831, 5.693], [1.402, 2.295, 11.875], [2.869, 7.014, 5.666], [0.143, 10.448, 12.19], [7.788, 0.97, 8.743], [6.238, 1.427, 8.532], [0.658, 9.84, 6.116], [8.018, 4.649, 10.216], [2.009, 0.063, 5.562], [0.266, 6.072, 10.223], [0.725, 9.852, 7.725], [8.004, 0.396, 10.236], [5.069, 8.336, 13.135], [3.978, 0.544, 7.349], [3.627, 3.347, 5.974], [0.224, 6.213, 11.829], [0.987, 0.731, 9.847], [5.976, 8.555, 7.286], [4.214, 4.76, 5.375], [7.401, 4.099, 7.485], [0.273, 7.736, 12.339], [9.336, 5.527, 12.301], [4.202, 2.002, 9.755], [7.847, 5.351, 11.676], [1.273, 5.883, 8.978], [7.977, 1.542, 11.411], [4.565, 3.228, 12.077], [0.994, 9.694, 9.284], [1.342, 5.267, 12.559], [4.566, 9.791, 5.21], [4.319, 6.324, 5.87], [8.467, 8.99, 12.149], [2.746, 6.154, 9.614], [6.888, 4.428, 22.341], [9.475, 2.675, 23.44], [4.224, 9.677, 23.432], [2.867, 4.414, 18.293], [9.477, 9.674, 23.437], [8.328, 0.928, 23.865], [5.478, 6.176, 21.857], [2.757, 6.177, 22.052], [1.641, 4.428, 22.344], [8.178, 6.067, 19.661], [1.566, 4.468, 20.146], [0.219, 2.838, 19.738], [9.474, 6.174, 23.439], [5.519, 4.43, 23.816], [9.53, 4.647, 20.115], [4.18, 4.298, 19.92], [0.268, 7.93, 23.806], [4.214, 8.025, 19.36], [1.561, 9.661, 18.412], [1.641, 7.928, 22.336], [6.392, 9.776, 18.011], [8.327, 4.428, 23.868], [1.785, 2.662, 18.402], [0.268, 4.423, 23.814], [4.356, 3.061, 17.563], [1.066, 0.935, 20.199], [5.265, 6.109, 19.569], [0.072, 9.506, 19.814], [4.098, 0.773, 19.389], [6.89, 7.923, 22.338], [5.022, 4.205, 15.152], [2.754, 2.68, 22.056], [6.601, 0.97, 20.129], [7.05, 6.733, 11.574], [4.597, 5.835, 12.651], [0.23, 2.67, 21.858], [5.223, 2.553, 19.621], [8.009, 6.174, 22.046], [9.503, 7.64, 19.951], [5.475, 2.686, 21.856], [6.891, 0.928, 22.338], [2.754, 9.678, 22.044], [7.892, 1.132, 18.273], [5.517, 0.929, 23.805], [3.718, 2.366, 15.714], [5.457, 9.61, 19.71], [8.328, 7.92, 23.865], [5.683, 7.733, 16.257], [8.003, 2.679, 22.051], [3.078, 7.931, 23.863], [9.39, 2.363, 18.436], [4.225, 2.679, 23.442], [0.174, 6.527, 15.674], [1.638, 0.927, 22.338], [8.962, 10.259, 19.156], [3.078, 0.926, 23.863], [6.657, 2.878, 18.225], [0.226, 9.679, 21.852], [5.518, 7.928, 23.809], [6.152, 4.404, 16.87], [6.993, 1.136, 14.722], [3.077, 4.431, 23.873], [4.226, 6.178, 23.442], [0.488, 6.179, 19.716], [5.477, 9.673, 21.849], [1.539, 7.898, 20.237], [9.96, 3.448, 14.093], [6.719, 4.696, 20.299], [0.233, 6.173, 21.859], [7.874, 0.48, 16.406], [0.268, 0.923, 23.812], [8.001, 9.675, 22.056], [9.676, 5.956, 18.049], [2.462, 4.758, 16.256], [2.79, 7.996, 16.642], [1.896, 6.289, 18.246], [2.418, 0.85, 18.377], [2.832, 7.004, 14.163], [8.247, 5.266, 15.98], [7.808, 1.189, 12.947], [2.096, 6.541, 15.811], [7.298, 3.012, 15.455], [8.322, 4.179, 14.483], [6.997, 8.829, 16.352], [6.981, 8.082, 13.012], [5.076, 1.348, 14.781], [6.651, 7.74, 20.19], [5.263, 4.349, 13.337], [6.964, 9.544, 14.541], [7.203, 4.423, 12.938], [6.872, 5.922, 18.163], [1.08, 3.52, 13.236], [8.617, 7.883, 16.662], [2.597, 8.105, 18.48], [2.892, 0.914, 16.628], [4.543, 5.559, 17.764]]}, "structure_after_r2SCAN": {"cell_angstrom": [10.5, 10.5, 29.0], "elements": "Si O Si O O Si Si O Si O O O O Si O Si O O O O Si O Si O O Si Si Si O O O O Si O O Si O O O Si O O O Si O Si O O O O O O O Si Si O O O O O O O Si Si Si O Si O O Si O O Hf Hf Hf Hf Hf O O O Hf Hf O Hf Hf O O O O O O Hf O O O O O O Hf Hf O Hf O O O O O O Hf O O O Hf O Hf O Hf Hf O O O O O Hf O Hf O O O O O Hf Hf O Hf Hf O O O O O O O O O O O O Ga O O O Nb O Ga Nb Nb O O Ga O O O Nb O Ga O O", "tags": "111100101001000000000101111000010101001010100010101100110001111111110011222122222111221121121212111112121112121222121121221212121221122121112122111111111111111111111111", "positions_angstrom": [[6.997, 4.771, 8.975], [9.568, 2.131, 11.217], [9.707, 6.369, 16.628], [7.791, 6.927, 14.267], [0.617, 8.298, 5.619], [5.634, 7.336, 8.299], [5.277, 2.952, 10.658], [6.863, 6.361, 8.749], [10.111, 9.034, 11.713], [8.092, 10.269, 7.695], [0.619, 5.64, 5.754], [4.819, 7.874, 9.586], [3.835, 1.949, 5.128], [0.667, 4.243, 6.584], [4.625, 6.351, 7.473], [8.202, 0.136, 6.1], [4.425, 3.103, 7.37], [7.179, 9.641, 5.289], [0.771, 4.534, 8.183], [8.822, 2.155, 8.329], [4.677, 1.736, 8.208], [5.623, 4.203, 9.633], [8.435, 2.931, 6.962], [2.394, 8.887, 9.571], [6.796, 2.42, 10.952], [4.13, 7.17, 12.957], [0.445, 1.256, 11.235], [1.352, 7.004, 6.215], [7.817, 1.752, 5.978], [5.42, 7.312, 5.127], [9.778, 3.491, 6.262], [10.309, 8.974, 10.094], [3.579, 0.453, 5.771], [2.719, 3.079, 14.308], [2.006, 3.444, 6.152], [3.3, 7.646, 10.11], [9.753, 10.49, 5.62], [1.272, 7.04, 7.848], [3.228, 7.688, 11.714], [5.799, 8.831, 5.693], [1.514, 2.277, 11.893], [2.869, 7.014, 5.666], [0.278, 10.445, 12.192], [7.788, 0.97, 8.743], [6.238, 1.427, 8.532], [0.658, 9.84, 6.116], [8.088, 4.67, 10.21], [2.009, 0.063, 5.562], [0.287, 6.093, 10.207], [0.725, 9.852, 7.725], [8.026, 0.388, 10.232], [5.256, 8.308, 13.212], [3.978, 0.544, 7.349], [3.627, 3.347, 5.974], [0.355, 6.211, 11.813], [1.055, 0.741, 9.835], [5.976, 8.555, 7.286], [4.214, 4.76, 5.375], [7.401, 4.099, 7.485], [0.396, 7.737, 12.318], [9.495, 5.49, 12.316], [4.238, 2.018, 9.772], [7.996, 5.346, 11.688], [1.296, 5.883, 8.971], [8.048, 1.533, 11.406], [4.689, 3.218, 12.125], [1.023, 9.702, 9.284], [1.536, 5.3, 12.471], [4.566, 9.791, 5.21], [4.319, 6.324, 5.87], [8.599, 9.016, 12.225], [2.761, 6.158, 9.636], [7.348, 4.402, 22.452], [9.935, 2.649, 23.551], [4.685, 9.651, 23.544], [3.326, 4.381, 18.428], [9.937, 9.649, 23.548], [8.788, 0.902, 23.976], [5.938, 6.15, 21.968], [3.217, 6.151, 22.164], [2.101, 4.402, 22.455], [8.638, 6.032, 19.752], [2.029, 4.456, 20.263], [0.674, 2.808, 19.857], [9.934, 6.148, 23.55], [5.979, 4.405, 23.927], [9.998, 4.627, 20.222], [4.662, 4.266, 20.028], [0.728, 7.904, 23.917], [4.678, 8.008, 19.435], [2.052, 9.645, 18.515], [2.101, 7.902, 22.447], [6.884, 9.742, 18.13], [8.787, 4.402, 23.979], [2.254, 2.634, 18.562], [0.728, 4.397, 23.925], [4.808, 3.054, 17.639], [1.518, 0.901, 20.325], [5.732, 6.079, 19.668], [0.55, 9.484, 19.916], [4.569, 0.75, 19.444], [7.35, 7.897, 22.449], [5.388, 4.267, 15.217], [3.214, 2.654, 22.167], [7.071, 0.942, 20.227], [7.245, 6.756, 11.631], [4.857, 5.807, 12.633], [0.69, 2.644, 21.969], [5.707, 2.528, 19.7], [8.469, 6.148, 22.157], [9.976, 7.613, 20.063], [5.935, 2.66, 21.968], [7.351, 0.902, 22.449], [3.214, 9.653, 22.156], [8.352, 1.086, 18.356], [5.977, 0.903, 23.916], [4.018, 2.481, 15.775], [5.925, 9.578, 19.808], [8.788, 7.895, 23.976], [6.133, 7.714, 16.442], [8.464, 2.654, 22.162], [3.538, 7.906, 23.974], [9.856, 2.308, 18.561], [4.685, 2.653, 23.554], [0.612, 6.432, 15.781], [2.099, 0.902, 22.45], [9.444, 10.206, 19.216], [3.538, 0.9, 23.975], [7.119, 2.844, 18.302], [0.687, 9.653, 21.963], [5.978, 7.902, 23.92], [6.568, 4.37, 16.93], [7.289, 1.143, 14.8], [3.537, 4.405, 23.984], [4.686, 6.152, 23.553], [0.947, 6.158, 19.816], [5.937, 9.648, 21.961], [2.018, 7.866, 20.334], [10.286, 3.517, 14.112], [7.19, 4.666, 20.413], [0.694, 6.147, 21.97], [8.253, 0.487, 16.463], [0.728, 0.897, 23.923], [8.461, 9.649, 22.167], [10.104, 5.94, 18.144], [2.894, 4.635, 16.393], [3.204, 7.935, 16.705], [2.348, 6.251, 18.328], [2.884, 0.835, 18.435], [3.127, 6.863, 14.235], [8.665, 5.255, 16.032], [7.901, 1.189, 12.948], [2.518, 6.44, 15.937], [7.664, 3.033, 15.491], [8.617, 4.234, 14.469], [7.437, 8.821, 16.433], [7.175, 8.056, 13.11], [5.398, 1.436, 14.902], [7.11, 7.706, 20.298], [5.483, 4.314, 13.37], [7.231, 9.538, 14.636], [7.41, 4.398, 12.96], [7.327, 5.848, 18.261], [1.382, 3.565, 13.222], [9.068, 7.858, 16.7], [3.062, 8.074, 18.55], [3.204, 1.005, 16.663], [4.977, 5.55, 17.878]]}, "run_times": ["melt and quench of 2 cells with the learned potential PET-MAD, 64 runs (168 atoms): 3,096 to 5,842 s each on 4 vCPUs (AMD EPYC, Intel Xeon).", "r²SCAN relaxation, 127 runs (168 atoms): 116 to 860 s each on 16 vCPUs (AMD EPYC, Intel Xeon).", "HSE06 single point, 4 runs (168 atoms): 423 to 811 s each on 16 vCPUs (AMD EPYC, Intel Xeon)."]}